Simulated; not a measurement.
{"formula": "MgRu4Sn6", "space_group": "I-42m", "property": "orbital make-up of the electronic states", "method": {"name": "r²SCAN, with Löwdin's projections of the states", "program": "our DFT code", "known_error": "In our tests on 61 crystals, our DFT code and VASP agreed within 0.05 eV on a centre and 1 point on a share nine times in ten, but another choice of orbitals often changes a share by 10 to 60% of itself, and typically moves a centre by 0.1 eV, or by 0.3 for an early metal's d and 0.7 for a metal's p."}, "notes": ["Our DFT code projects the states on free atoms' orbitals, made orthogonal by Löwdin's method, and our own script averages over energy, so counts and shares are approximate.", "A shell's centre is the mean energy of the middle 80% of its filled states, over all its element's atoms, and its marks are the means around their 10% and 90% points. Its count includes its share of the bonds, so a formally empty shell has one too.", "Energies are from the Fermi level, and states are counted down to −12 eV, or −17 for Sn 5s and Sn 5p. A shell may have gaps between its marks, so its centre is a mean and needn't be a level. Weight in a distant band can pull a mark far out, and the centre too.", "Densities of states are of both spins, and are converged to about 5%, except beside narrow peaks and in dips. Those at the Fermi level are averaged over about 0.1 eV, so beside a steep edge they take in its tail.", "The rest of the states lies in shells that aren't named, such as most elements' outer s, or in no orbital, as between the atoms. Most metals' empty p shells aren't projected on, so their neighbours' counts and shares take in part of that weight.", "These states are calculated without spin–orbit coupling, which would split Sn 5p."], "structure": {"cell": {"a": 6.771, "c": 10.004}, "sites": [["Mg", "2a", 0, 0, 0], ["Ru", "8i", 0.1708, 0.1708, 0.4203], ["Sn", "4c", 0, 0.5, 0], ["Sn", "8i", 0.1727, 0.1727, 0.7127]], "relaxed_in": "r²SCAN", "starting_structure": "a calculated one from the Alexandria database"}, "values": {"filled_shells": {"Ru 4d": {"electrons_per_atom": 7.6, "centre_eV": -2.05, "lower_mark_eV": -4.5, "upper_mark_eV": -0.6}, "Sn 5s": {"electrons_per_atom": 1.4, "centre_eV": -7.25, "lower_mark_eV": -9.3, "upper_mark_eV": -3.0}, "Sn 5p": {"electrons_per_atom": 2.5, "centre_eV": -2.93, "lower_mark_eV": -6.6, "upper_mark_eV": -0.7}}, "states_at_the_fermi_level_per_eV_per_atom": 0.48, "mean_states_per_eV_per_atom_in_ranges_from_the_fermi_level": {"−1.5 to 0 eV": 1.03, "−0.3 to 0 eV": 0.4, "0 to 0.3 eV": 0.54, "0 to 1.5 eV": 0.29}, "shares_at_the_fermi_level_percent": {"Ru 4d": 61, "Sn 5p": 30, "Sn 5s": 4, "the rest": 6}, "states_at_the_fermi_level_per_eV_per_atom_of_its_element": {"Ru 4d": 0.79, "Sn 5s": 0.035, "Sn 5p": 0.26}}, "ground_state": {"method": "r²SCAN", "program": "our DFT code", "energy_above_hull_meV_per_atom": 45, "magnetic_order": "none"}, "notes_on_the_results": {"notes": ["Within 1.5 eV of the Fermi level the density of states, per eV and atom and averaged over about 0.1 eV, is highest (1.34) at −1.20 eV. Within 1.5 eV of the Fermi level it is lowest (0.027) at +0.55 eV."]}, "run_times": {"this_property": ["Our DFT code, r²SCAN single point with density of states (11 atoms, 7×7×7 k-mesh, 13×13×13 k-mesh for the density of states): 47 s on 16 vCPUs (AMD EPYC)."]}}